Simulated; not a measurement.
{"formula": "La3Ir2Pd2Si4", "space_group": "Immm", "property": "orbital make-up of the electronic states", "method": {"name": "r²SCAN, with Löwdin's projections of the states", "program": "our DFT code", "known_error": "In our tests on 61 crystals, our DFT code and VASP agreed within 0.05 eV on a centre and 1 point on a share nine times in ten, but another choice of orbitals often changes a share by 10 to 60% of itself, and typically moves a centre by 0.1 eV, or by 0.3 for an early metal's d and 0.7 for a metal's p."}, "notes": ["Our DFT code projects the states on free atoms' orbitals, made orthogonal by Löwdin's method, and our own script averages over energy, so counts and shares are approximate.", "A shell's centre is the mean energy of the middle 80% of its filled states, over all its element's atoms, and its marks are the means around their 10% and 90% points. Its count includes its share of the bonds, so a formally empty shell has one too.", "Energies are from the Fermi level, and states are counted down to −12 eV, or −17 for La 5d and Si 3p. A shell may have gaps between its marks, so its centre is a mean and needn't be a level. Weight in a distant band can pull a mark far out, and the centre too.", "Densities of states are of both spins, and are converged to about 5%, except beside narrow peaks and in dips. Those at the Fermi level are averaged over about 0.1 eV, so beside a steep edge they take in its tail.", "The rest of the states lies in shells that aren't named, such as most elements' outer s, or in no orbital, as between the atoms. Most metals' empty p shells aren't projected on, so their neighbours' counts and shares take in part of that weight.", "The d shell of La is wide enough to take in part of the neighbours' states, so its weight in the filled states and at the Fermi level can be too high.", "The f shell of La is empty in the free atom, so its count is mixed in from other states, and its weight in the filled states and at the Fermi level depends much on the projection.", "These states are calculated without spin–orbit coupling, which would split Ir 5d."], "structure": {"cell": {"a": 4.161, "b": 4.208, "c": 25.073}, "sites": [["La", "2a", 0, 0, 0], ["La", "4j", 0.5, 0, 0.3534], ["Ir", "4i", 0, 0, 0.2495], ["Pd", "4j", 0.5, 0, 0.1005], ["Si", "4i", 0, 0, 0.4523], ["Si", "4j", 0.5, 0, 0.2003]], "relaxed_in": "r²SCAN", "starting_structure": "a calculated one from the Open Quantum Materials Database"}, "values": {"filled_shells": {"La 5d": {"electrons_per_atom": 2.1, "centre_eV": -2.72, "lower_mark_eV": -7.4, "upper_mark_eV": -0.4}, "La 4f": {"electrons_per_atom": 0.2, "centre_eV": -2.05, "lower_mark_eV": -5.1, "upper_mark_eV": -0.3}, "Ir 5d": {"electrons_per_atom": 8.0, "centre_eV": -3.6, "lower_mark_eV": -6.1, "upper_mark_eV": -1.7}, "Pd 4d": {"electrons_per_atom": 9.2, "centre_eV": -3.64, "lower_mark_eV": -4.8, "upper_mark_eV": -2.3}, "Si 3p": {"electrons_per_atom": 2.9, "centre_eV": -3.29, "lower_mark_eV": -6.3, "upper_mark_eV": -0.7}}, "states_at_the_fermi_level_per_eV_per_atom": 0.61, "mean_states_per_eV_per_atom_in_ranges_from_the_fermi_level": {"−1.5 to 0 eV": 0.51, "−0.3 to 0 eV": 0.46, "0 to 0.3 eV": 0.62, "0 to 1.5 eV": 0.53}, "shares_at_the_fermi_level_percent": {"La 5d": 42, "Si 3p": 28, "Ir 5d": 8, "Pd 4d": 6, "La 4f": 4, "the rest": 11}, "states_at_the_fermi_level_per_eV_per_atom_of_its_element": {"La 5d": 0.94, "La 4f": 0.099, "Ir 5d": 0.27, "Pd 4d": 0.21, "Si 3p": 0.47}}, "ground_state": {"method": "r²SCAN", "program": "our DFT code", "energy_above_hull_meV_per_atom": 0, "magnetic_order": "none"}, "notes_on_the_results": {"notes": ["Within 1.5 eV of the Fermi level the density of states, per eV and atom and averaged over about 0.1 eV, is highest (0.84) at +0.95 eV. It stays above half of that from +0.73 to +1.13 eV. Within 1.5 eV of the Fermi level it is lowest (0.35) at +1.25 eV."]}, "run_times": {"this_property": ["Our DFT code, r²SCAN single point with density of states (11 atoms, 9×9×9 k-mesh, 16×16×16 k-mesh for the density of states): 56 s on 16 vCPUs (AMD EPYC)."]}}